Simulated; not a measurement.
{"material": "amorphous Si₀.₅Y₀.₅O₁.₅N₀.₁₇ on GaN", "family": "amorphous insulators on GaN and silicon carbide", "design": {"channel": "GaN", "host": "Si", "guest": "Y", "share": 0.5, "nitrogen": 0.1}, "what": "one cell of amorphous Si₀.₅Y₀.₅O₁.₅N₀.₁₇", "formula": "Y21N7O63Si21", "method": "Quenched from the melt with the learned potential PET-MAD, which also gave the vibrations, and relaxed with its cell in r²SCAN (our DFT code). The gap with vibrations is from one snapshot, so its difference from the gap at rest is noisy. A gap is at Γ. It passes over one filled level for every 20 anions, and up to as many empty ones that are spread over fewer than ten atoms. The optical permittivity is from r²SCAN in VASP.", "check_against_measurements": {"summary": "Barriers for holes were compared with 18 photoemission values from three groups, mostly of simple oxides on GaN. A change of insulator within one group's values was 0.63 eV off, against 1.03 eV for predicting no change, but among the metal oxides alone it was hardly better than predicting no change. Barriers for electrons failed the same check (1.6 eV off, no better than no change), and oxynitrides, the interface's own dipole and the other properties are unchecked.", "properties": {"barrier for holes": {"bar": "missed, with an error in a change of 0.63 eV, where 0.5 was allowed and predicting no change gives 1.03", "least_change_taken_as_resolved": "0.65 eV"}}, "failed": {"barrier for electrons": "an error in a change of 1.63 eV, against a bar of 0.50 and 1.60 for predicting no change"}}, "known_limit": "Against 12 measured cases on GaN and SiC, ten of this method's conduction edges were within about 0.8 eV, as often high as low. MgO's was about 3 eV too low, and that of an oxide of Al and Ti 1.5 eV too high. So a change in the barrier for electrons between insulators was no better than predicting none.", "caveats": ["By our own rule, a cell is partly crystallised if its cations' strongest Bragg peak is over half a perfect crystal's. Glassy ones have 0.15 to 0.4 of it, and some lie between.", "The hybrid's gaps of these glasses can miss those of real films by about 2 eV either way. Silica's is 9.9 eV against a measured 8.9 (Afanas'ev and Stesmans, 2000), and MgO's barriers on GaN are 2.3 eV for holes and 0.1 for electrons, against a measured 1.2 and 2.8 (Supardan and colleagues, 2019)."], "quench_ps": 14.1, "partly_crystallised": false, "density_g_cm3": 3.786, "optical_permittivity_zz": 3.148, "gap_ev": {"r2scan": 4.392, "hse06": 5.321, "dielectric_dependent_pbe0": 6.654, "dielectric_dependent_pbe0_with_vibrations": 6.439}, "cations": {"Si": {"anions_around": 4.0, "median_bond_angstrom": 1.639}, "Y": {"anions_around": 6.286, "median_bond_angstrom": 2.312}}, "largest_force_left_ev_angstrom": 0.015, "structure_from_learned_potential": {"lattice_angstrom": [[11.669, 0.0, 0.0], [0.0, 11.669, 0.0], [0.0, 0.0, 11.669]], "sites_fractional": [["O", 0.1377, 0.1909, 0.8877], ["O", 0.7468, 0.3627, 0.5807], ["O", 0.3091, 0.9162, 0.3214], ["O", 0.9376, 0.4607, 0.6884], ["Si", 0.9261, 0.2496, 0.1124], ["Si", 0.559, 0.8447, 0.4706], ["Si", 0.7116, 0.7075, 0.5923], ["Y", 0.7904, 0.3055, 0.3886], ["O", 0.2303, 0.0026, 0.8174], ["O", 0.6831, 0.3711, 0.2421], ["N", 0.0119, 0.132, 0.1058], ["Y", 0.5505, 0.342, 0.6652], ["O", 0.4496, 0.3481, 0.5124], ["O", 0.6891, 0.128, 0.4164], ["O", 0.6541, 0.3867, 0.8179], ["Y", 0.0473, 0.5636, 0.8316], ["Si", 0.41, 0.8243, 0.3281], ["O", 0.819, 0.247, 0.0254], ["N", 0.4044, 0.7226, 0.2274], ["Si", 0.2794, 0.1002, 0.7184], ["O", 0.0233, 0.5976, 0.0454], ["Si", 0.94, 0.489, 0.0521], ["O", 0.5642, 0.0809, 0.9128], ["Si", 0.5667, 0.7549, 0.796], ["O", 0.4187, 0.6177, 0.9949], ["O", 0.2836, 0.6246, 0.6962], ["Si", 0.2943, 0.6288, 0.2474], ["O", 0.5698, 0.1062, 0.144], ["O", 0.6026, 0.6726, 0.8985], ["O", 0.9272, 0.2017, 0.4805], ["O", 0.597, 0.6975, 0.6706], ["O", 0.2645, 0.545, 0.1379], ["O", 0.2645, 0.2281, 0.4235], ["Si", 0.0356, 0.5066, 0.4321], ["O", 0.8021, 0.8005, 0.6483], ["O", 0.9179, 0.2327, 0.7274], ["N", 0.2274, 0.5211, 0.9065], ["O", 0.8951, 0.2561, 0.249], ["O", 0.2363, 0.7415, 0.0177], ["Y", 0.2417, 0.0308, 0.4612], ["Y", 0.9083, 0.9641, 0.0718], ["Y", 0.2154, 0.3765, 0.2933], ["O", 0.9006, 0.4581, 0.4611], ["Y", 0.2497, 0.6446, 0.5093], ["O", 0.0071, 0.9127, 0.6878], ["N", 0.6709, 0.7509, 0.4597], ["O", 0.4627, 0.1312, 0.4348], ["O", 0.8755, 0.8391, 0.8599], ["Y", 0.2673, 0.8222, 0.7355], ["O", 0.4119, 0.3126, 0.2911], ["Y", 0.283, 0.3095, 0.9275], ["Si", 0.7101, 0.4999, 0.1972], ["Y", 0.007, 0.6781, 0.2218], ["O", 0.0393, 0.967, 0.9116], ["O", 0.3599, 0.191, 0.7836], ["O", 0.1805, 0.4195, 0.7255], ["O", 0.9997, 0.3678, 0.0845], ["Y", 0.2164, 0.8677, 0.1516], ["Si", 0.8409, 0.4671, 0.5905], ["O", 0.5124, 0.9048, 0.0595], ["Y", 0.068, 0.2938, 0.6248], ["Y", 0.5317, 0.2862, 0.1564], ["O", 0.2102, 0.0418, 0.0425], ["Si", 0.2839, 0.5051, 0.7695], ["O", 0.0877, 0.7521, 0.8171], ["O", 0.6938, 0.7836, 0.2217], ["O", 0.6536, 0.8656, 0.8065], ["Y", 0.5324, 0.0209, 0.7425], ["O", 0.7099, 0.5795, 0.3112], ["N", 0.0642, 0.632, 0.4944], ["O", 0.1795, 0.142, 0.6334], ["Y", 0.5483, 0.7274, 0.0884], ["Si", 0.5879, 0.0184, 0.0306], ["O", 0.7866, 0.0173, 0.7411], ["O", 0.0335, 0.8482, 0.1437], ["Si", 0.1464, 0.0589, 0.9157], ["O", 0.7213, 0.9783, 0.0581], ["O", 0.4472, 0.3447, 0.0084], ["O", 0.4307, 0.7758, 0.4637], ["Si", 0.5809, 0.096, 0.507], ["Si", 0.4004, 0.2591, 0.4209], ["Y", 0.9846, 0.094, 0.3284], ["Si", 0.7423, 0.7152, 0.3332], ["Si", 0.7842, 0.8848, 0.7617], ["Si", 0.2818, 0.6113, 0.0095], ["O", 0.4462, 0.82, 0.7856], ["O", 0.3023, 0.5395, 0.3539], ["O", 0.898, 0.4791, 0.9193], ["Y", 0.6805, 0.986, 0.2509], ["Si", 0.0076, 0.8654, 0.8145], ["O", 0.4094, 0.4442, 0.7778], ["O", 0.0666, 0.9733, 0.4418], ["Y", 0.8062, 0.1461, 0.6153], ["N", 0.604, 0.1667, 0.6321], ["N", 0.5816, 0.9565, 0.5526], ["O", 0.8585, 0.9907, 0.2521], ["O", 0.84, 0.5195, 0.1457], ["Si", 0.1547, 0.1414, 0.1354], ["O", 0.185, 0.714, 0.2726], ["O", 0.5336, 0.8945, 0.3365], ["O", 0.1692, 0.0875, 0.262], ["O", 0.2064, 0.8184, 0.5631], ["Y", 0.539, 0.4877, 0.9252], ["O", 0.8781, 0.7339, 0.3533], ["O", 0.0527, 0.5017, 0.2927], ["Y", 0.0145, 0.8179, 0.5243], ["Y", 0.8213, 0.322, 0.8549], ["O", 0.7741, 0.587, 0.5945], ["O", 0.3531, 0.0062, 0.6453], ["O", 0.1183, 0.3996, 0.4706], ["O", 0.6164, 0.531, 0.1015], ["O", 0.2203, 0.2627, 0.1189]]}, "structure_after_r2scan": {"lattice_angstrom": [[11.888, -0.06, -0.17], [-0.06, 11.327, -0.211], [-0.17, -0.211, 11.611]], "sites_fractional": [["O", 0.1279, 0.186, 0.8856], ["O", 0.7475, 0.4236, 0.5714], ["O", 0.3127, 0.9176, 0.3286], ["O", 0.9604, 0.4767, 0.6748], ["Si", 0.9188, 0.2401, 0.1187], ["Si", 0.5628, 0.8559, 0.4743], ["Si", 0.7249, 0.7309, 0.5968], ["Y", 0.7969, 0.2995, 0.4042], ["O", 0.2241, 0.9906, 0.8108], ["O", 0.6847, 0.3602, 0.2544], ["N", 0.0083, 0.1245, 0.1101], ["Y", 0.578, 0.3824, 0.6513], ["O", 0.4502, 0.3598, 0.5183], ["O", 0.7177, 0.1099, 0.4308], ["O", 0.6475, 0.379, 0.8267], ["Y", 0.033, 0.5569, 0.8412], ["Si", 0.4157, 0.8292, 0.3272], ["O", 0.8128, 0.2205, 0.0307], ["N", 0.4045, 0.7259, 0.2221], ["Si", 0.2742, 0.0963, 0.7214], ["O", 0.9998, 0.5897, 0.0361], ["Si", 0.9192, 0.4734, 0.0408], ["O", 0.5731, 0.0993, 0.9204], ["Si", 0.5665, 0.7454, 0.7956], ["O", 0.4177, 0.6239, 0.991], ["O", 0.2656, 0.607, 0.6805], ["Si", 0.2949, 0.6307, 0.2384], ["O", 0.5767, 0.1087, 0.1497], ["O", 0.606, 0.6699, 0.903], ["O", 0.9375, 0.1937, 0.4854], ["O", 0.6244, 0.6847, 0.6773], ["O", 0.2588, 0.5555, 0.1206], ["O", 0.2852, 0.21, 0.4304], ["Si", 0.0478, 0.4993, 0.4209], ["O", 0.7766, 0.8528, 0.6574], ["O", 0.912, 0.2272, 0.7171], ["N", 0.2246, 0.5274, 0.8929], ["O", 0.8909, 0.2486, 0.2563], ["O", 0.2369, 0.7557, 0.9888], ["Y", 0.2386, 0.0199, 0.4762], ["Y", 0.9025, 0.9549, 0.0678], ["Y", 0.2234, 0.3632, 0.3002], ["O", 0.9134, 0.4647, 0.4531], ["Y", 0.2614, 0.6578, 0.5026], ["O", 0.9749, 0.937, 0.6848], ["N", 0.6768, 0.763, 0.4627], ["O", 0.5035, 0.15, 0.4239], ["O", 0.8592, 0.8499, 0.8645], ["Y", 0.2597, 0.7915, 0.7684], ["O", 0.4103, 0.3145, 0.2947], ["Y", 0.2697, 0.3109, 0.9305], ["Si", 0.7062, 0.4897, 0.2031], ["Y", 0.0096, 0.6721, 0.2256], ["O", 0.0354, 0.9609, 0.9082], ["O", 0.3525, 0.1822, 0.8033], ["O", 0.1983, 0.3824, 0.7298], ["O", 0.986, 0.3607, 0.0878], ["Y", 0.2118, 0.8742, 0.1545], ["Si", 0.8618, 0.502, 0.5813], ["O", 0.504, 0.9097, 0.0473], ["Y", 0.0629, 0.2913, 0.6249], ["Y", 0.5259, 0.2919, 0.1595], ["O", 0.2062, 0.0394, 0.037], ["Si", 0.2834, 0.4931, 0.7601], ["O", 0.053, 0.7491, 0.7898], ["O", 0.6913, 0.7836, 0.2259], ["O", 0.6297, 0.8769, 0.8157], ["Y", 0.5258, 0.0631, 0.7427], ["O", 0.7162, 0.5777, 0.3162], ["N", 0.081, 0.634, 0.4717], ["O", 0.1716, 0.1331, 0.6372], ["Y", 0.5489, 0.7328, 0.0866], ["Si", 0.5884, 0.0214, 0.031], ["O", 0.7713, 0.0503, 0.7873], ["O", 0.0329, 0.8425, 0.1406], ["Si", 0.1435, 0.0516, 0.909], ["O", 0.7149, 0.9659, 0.0562], ["O", 0.4327, 0.3438, 0.0121], ["O", 0.4385, 0.7797, 0.4626], ["Si", 0.6042, 0.108, 0.5143], ["Si", 0.4138, 0.2592, 0.4246], ["Y", 0.9899, 0.0862, 0.3249], ["Si", 0.7459, 0.7184, 0.3364], ["Si", 0.7576, 0.9113, 0.7877], ["Si", 0.2831, 0.6203, 0.9969], ["O", 0.4382, 0.7775, 0.7716], ["O", 0.3044, 0.5413, 0.3437], ["O", 0.8864, 0.4433, 0.9066], ["Y", 0.6859, 0.9901, 0.2539], ["Si", 0.9843, 0.871, 0.8041], ["O", 0.4156, 0.4565, 0.771], ["O", 0.063, 0.9621, 0.4435], ["Y", 0.8506, 0.0862, 0.6138], ["N", 0.6272, 0.1932, 0.6352], ["N", 0.5816, 0.9699, 0.5642], ["O", 0.86, 0.9837, 0.2474], ["O", 0.8237, 0.5093, 0.135], ["Si", 0.1485, 0.1367, 0.1333], ["O", 0.1879, 0.7173, 0.2638], ["O", 0.537, 0.9031, 0.3391], ["O", 0.1696, 0.0744, 0.2554], ["O", 0.205, 0.8243, 0.5856], ["Y", 0.5316, 0.4793, 0.9286], ["O", 0.8803, 0.738, 0.3538], ["O", 0.0623, 0.4882, 0.2819], ["Y", 0.0195, 0.8063, 0.5303], ["Y", 0.7877, 0.2627, 0.85], ["O", 0.833, 0.644, 0.5925], ["O", 0.3589, 0.0221, 0.6405], ["O", 0.1223, 0.3883, 0.4662], ["O", 0.6023, 0.5133, 0.1146], ["O", 0.2116, 0.2627, 0.1241]]}, "run_times": ["r²SCAN and HSE06 on the channel's crystal in our DFT code (4 atoms): 11 s on 16 vCPUs (Intel Xeon).", "melt, quench and vibrations of the glass with PET-MAD, 6 runs (112 atoms): 2,660 to 3,033 s each on 4 vCPUs (AMD EPYC).", "r²SCAN relaxation of the glass in our DFT code, 6 runs (112 atoms): 192 to 630 s each on 16 vCPUs (AMD EPYC, Intel Xeon).", "levels of the glass in our DFT code, once with HSE06 and twice with dielectric-dependent PBE0, 6 runs (112 atoms): 183 to 418 s each on 16 vCPUs (AMD EPYC, Intel Xeon).", "melt and quench of the insulator on the channel with PET-MAD, 10 runs (294 atoms): 1,154 to 3,158 s each on 16 vCPUs (AMD EPYC, Intel Xeon).", "r²SCAN relaxation of the stack in our DFT code, 10 runs (384 atoms): 391 to 942 s each on 16 vCPUs (AMD EPYC, Intel Xeon)."]}